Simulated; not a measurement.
{"formula": "Hf2Co3Si4", "space_group": "Pbcn", "property": "surface energy and work function", "of": {"face": "(1 0 0)", "termination": "half a plane of Co, with Si at 0.12 Å beneath it as cut"}, "method": {"name": "r²SCAN on a slab", "program": "dft", "known_error": "In our r²SCAN tests, work functions were 0.2 eV too low on average and up to 0.7 (37 faces of 16 crystals), and five elements' mean surface energies within 21% of measurement; compounds' are untested."}, "notes": ["The slab has no spin, so any moment that Co would take up at the face is left out.", "The surface stress is rough: in our test on one face of a metal, it went from 0.8 to 1.9 N/m with the mesh and the thickness.", "The cut leaves half of one plane on each side, and a face that ends in a whole plane can have very different values.", "The cut breaks 20.0 Co–Si (2.28 to 2.47 Å), 17.1 Hf–Si (2.72 to 3.03 Å), 14.3 Hf–Co (2.99 to 3.05 Å) and 2.9 Hf–Hf (3.14 Å) bonds per nm², for the two new faces together.", "The slab is bare and stoichiometric. A learned potential (PET-OMat) chose its cut and starting positions, from which r²SCAN relaxed it. A reconstruction may have been missed, and no other thickness was tried.", "The values leave out spin–orbit coupling."], "structure": {"cell": {"a": 6.681, "b": 5.158, "c": 13.584}, "sites": [["Hf", "8d", 0.1015, 0.23, 0.1456], ["Co", "4c", 0, 0.7237, 0.25], ["Co", "8d", 0.2227, 0.0066, 0.4818], ["Si", "8d", 0.0178, 0.2846, 0.5685], ["Si", "8d", 0.2463, 0.0208, 0.8133]], "relaxed_in": "r²SCAN", "starting_structure": "a calculated one from the Materials Project", "slab": {"atoms": 72, "thickness_A": 13.4, "surface_cell": {"a": 5.16, "b": 13.58, "gamma": 90.0}}}, "values": {"surface_energy_J_per_m2": 2.44, "work_function_eV": 4.25, "tensile_surface_stress_averaged_over_directions_N_per_m": 1.7, "outer_atoms_move_out_from_slab_middle_A": {"Co": -0.23}}, "ground_state": {"method": "r²SCAN", "program": "dft", "energy_above_hull_meV_per_atom": 0, "magnetic_order": "none"}, "notes_on_the_results": {"notes": ["Another cut of this face gives 2.45 J/m², as the mean of its two sides.", "The remaining notes are on the crystal's structure and ground state.", "An estimate puts this formula's other structure higher. It rests on a stored DFT result in the DFT code's r²SCAN."]}, "run_times": {"this_property": ["The learned potential PET-OMat, first guess at the structure, which DFT may not use (36 atoms): 8 s on 4 vCPUs (Intel Xeon).", "The learned potential PET-OMat, screening and relaxations of candidate slabs, 4 runs: from 87 s (at most 112 atoms, 1 face) to 5.7 min (at most 112 atoms, 11 faces) on 16 vCPUs, summing to 11 min.", "r²SCAN relaxation in a fixed cell, 6 runs (cell with vacuum): from 1.9 min (36 atoms, 42 k-points, 6 steps) to 5.6 min (108 atoms, 15 k-points, 6 steps) on 16 vCPUs (Intel Xeon), summing to 23 min.", "r²SCAN single point, 10 runs: from 85 s (36 atoms, 495 k-points) to 6.3 min (108 atoms, 28 k-points, cell with vacuum) on 16 vCPUs, summing to 31 min.", "Together these used 17 vCPU-hours.", "These runs were for 6 cuts of its faces together."]}}